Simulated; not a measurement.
{"formula": "Sr2ZnO3", "space_group": "C2/c", "property": "electric field gradients and quadrupole couplings", "method": {"name": "r²SCAN", "program": "dft", "known_error": "In our tests on 74 crystals, 83 quadrupole couplings of various elements lay typically 10% from the measured ones, and within 25% four times in five, though small ones can be far off."}, "notes": ["The gradients are for atoms at rest. Vzz is the tensor's principal value of largest size. A coupling is the size of eQVzz/h, for the isotope's tabulated quadrupole moment Q (Stone, IAEA, INDC(NDS)-0833, 2021). A site's number counts its element's sites in the structure's order.", "The remaining notes are on the crystal's structure and ground state.", "The gap in r²SCAN is typically 20 to 30% too narrow, by our tests."], "caution": "Some of these results are doubtful; see the notes after them.", "values": {"sites": {"Sr1": {"Vzz_1e21_V_per_m2": -6.41, "asymmetry": 0.81, "isotope": "87Sr", "quadrupole_coupling_size_MHz": 47.3, "highest_NQR_line_MHz": 7.45}, "Sr2": {"Vzz_1e21_V_per_m2": -5.12, "asymmetry": 0.59, "isotope": "87Sr", "quadrupole_coupling_size_MHz": 37.8, "highest_NQR_line_MHz": 6.12}, "Zn": {"Vzz_1e21_V_per_m2": 3.85, "asymmetry": 0.99, "isotope": "67Zn", "quadrupole_coupling_size_MHz": 11.4, "highest_NQR_line_MHz": 3.01}, "O1": {"Vzz_1e21_V_per_m2": -4.29, "asymmetry": 0.46, "isotope": "17O", "quadrupole_coupling_size_MHz": 2.65, "highest_NQR_line_MHz": 0.767}, "O2": {"Vzz_1e21_V_per_m2": 5.54, "asymmetry": 0.13, "isotope": "17O", "quadrupole_coupling_size_MHz": 3.43, "highest_NQR_line_MHz": 1.03}, "O3": {"Vzz_1e21_V_per_m2": 4.76, "asymmetry": 0.14, "isotope": "17O", "quadrupole_coupling_size_MHz": 2.95, "highest_NQR_line_MHz": 0.88}, "O4": {"Vzz_1e21_V_per_m2": 3.65, "asymmetry": 0.71, "isotope": "17O", "quadrupole_coupling_size_MHz": 2.26, "highest_NQR_line_MHz": 0.627}}}, "structure": {"cell": {"a": 5.593, "b": 10.889, "c": 11.909, "beta": 93.98}, "sites": [["Sr", "8f", 0.2325, 0.1045, 0.4255], ["Sr", "8f", 0.231, 0.2086, 0.8482], ["Zn", "8f", 0.2214, 0.4952, 0.3384], ["O", "4e", 0, 0.6065, 0.25], ["O", "4e", 0, 0.9872, 0.25], ["O", "8f", 0.1754, 0.3208, 0.3695], ["O", "8f", 0.2224, 0.0998, 0.0282]], "relaxed_in": "r²SCAN", "starting_structure": "a calculated one from the Alexandria database"}, "ground_state": {"method": "r²SCAN", "program": "dft", "energy_above_hull_meV_per_atom": 10, "magnetic_order": "none"}, "notes_on_the_results": {"notes": ["Where the asymmetry is near 1, Vzz's sign and axis say little."]}, "run_times": {"this_property": ["r²SCAN single point with electric field gradients (24 atoms, 147 k-points): 11 s on 16 vCPUs (AMD EPYC)."]}}